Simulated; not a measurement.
{"material": "amorphous SiO₂/largely crystalline HfO₂ with an oxide layer of 75% Ti and 25% Ta", "family": "dipole layers between amorphous silica and largely crystalline hafnia", "design": {"dopant": "Ti", "codopant": "Ta", "share": 25}, "added_cations_1e14_per_cm2": {"Ta": 1.81, "Ti": 5.44}, "method": "Learned potentials made this structure. NEP89 quenched the two films, and PET-MAD relaxed them, and then, with every mass set to 25 u, melted the middle of the stack at 5000 K, held it at 3200 K for 4.5 ps, cooled it to 1400 K in 9 ps and then to 100 K, and relaxed it. r²SCAN at 500 eV (PAW, Γ point, dipole correction) then relaxed it for up to 12 steps, towards 0.12 eV/Å. Atoms tagged 0 stayed where the potentials put them, and those tagged 2 moved as one body. The undoped stacks' and crystalline oxides' values were calculated beforehand in the DFT code, with the same PAW files. A threshold shift is the vacuum step of a blank, which is the same stack with a layer of HfO₂, less this stack's.", "check_against_measurements": "This method missed its check: for six elements, differences between mean shifts were 0.32 V off, where 0.25 was allowed and predicting no change gives 0.44. That supports a large change's direction, and not its size. The other quantities are unchecked. Measured with Ti alone, in other stacks: about +0.25 V for 1 nm of its oxide (Maeng et al., Applied Physics Letters 96, 082905, 2010).", "limits": "There is no silicon channel, gate metal or fixed charge, and the layer was put at the interface by hand. The potentials have no explicit long-range electrostatics. PET-MAD's energies favour large dipoles more than r²SCAN's do, so it probably exaggerates differences between layers. The slab's free faces can set its gap. The melt's height is fixed by an assumed volume for each oxide, which the added thickness mostly repeats.", "note": "This is one small glass. Its step scatters from glass to glass by 0.6 to 1.2 V, depending on the layer, so only the mean of many is a prediction. A state's shares are as the DFT code divides it among the atoms, and another division would give other shares.", "zero_of_the_shifts": "The blank only adds HfO₂ to HfO₂, which should shift nothing, yet its vacuum step lies 0.26 ± 0.05 V from that of the stack with no layer, for an unknown cause. So the zero of these shifts is unsure by about that much, and those from the blank were mostly more negative than the measured ones.", "threshold_shift_of_all_cells_V": {"mean": -0.002, "standard_error": 0.066, "cells": 128, "mean_from_the_stack_with_no_layer": 0.263}, "r2SCAN": {"vacuum_step_hafnia_less_silica_eV": -1.657, "slab_gap_eV": 3.313, "highest_filled_state_shares": {"O": 0.95, "Si": 0.0, "Hf": 0.04, "Ti": 0.0, "Ta": 0.0}, "lowest_empty_state_shares": {"O": 0.18, "Si": 0.0, "Hf": 0.02, "Ti": 0.76, "Ta": 0.04}, "threshold_shift_V": 0.367, "largest_force_left_eV_per_angstrom": 0.08, "dopants": {"Ta": {"effective_coordination_number": 5.32, "oxygen_bond_angstrom": 1.967, "share_of_its_oxygens_on_Si": 0.17, "share_of_its_oxygens_on_Hf": 0.58}, "Ti": {"effective_coordination_number": 3.99, "oxygen_bond_angstrom": 1.84, "share_of_its_oxygens_on_Si": 0.22, "share_of_its_oxygens_on_Hf": 0.61}}, "Si_O_Si_bridges": 41, "oxygens_on_one_Si": 14, "O_O_bonds": 0}, "structure_from_the_learned_potentials": {"cell_angstrom": [10.5, 10.5, 29.0], "elements": "O Si O Si O O O Si Si Si Si O O O O O O O Si O O O O O O O O Si Si O O O Si Si Si Si O O O O O Si O Si Si O O Si O O O Si Si Si O O Si O O O O O O O O O O Si Si O O Si O O O Hf Hf O O O O Hf Hf O O Hf O O O Hf Hf O Hf O O O O O O Hf Hf Hf O Hf Hf O O O O O O O O O Hf Hf Hf O O O O Hf Hf O O O Hf O O Hf O Hf Hf O Hf O O O O Hf O O O O O O O O O Ti O O O O O Ti Ti Ta O O O O Ta Ti Ti O Ti O O", "tags": "0001110010001000011100110010001011000011000011100001111111001111101111101221112211222212211111211122221112111111111222212222221111212121221222221111111111111111111111111", "positions_angstrom": [[5.39, 8.342, 5.753], [2.246, 3.444, 5.837], [2.34, 6.485, 7.821], [3.578, 8.896, 10.849], [9.114, 5.16, 10.646], [9.815, 10.17, 15.656], [1.194, 2.421, 5.119], [0.856, 8.887, 6.335], [7.767, 4.438, 10.054], [4.861, 2.137, 6.451], [2.404, 6.354, 6.192], [0.125, 1.775, 7.444], [9.564, 9.661, 10.3], [1.341, 10.381, 5.898], [5.27, 7.155, 8.068], [6.27, 3.005, 6.463], [5.158, 4.375, 8.311], [3.22, 3.828, 9.801], [2.056, 1.134, 10.999], [5.937, 6.458, 13.188], [3.773, 2.955, 5.544], [7.704, 4.504, 8.347], [8.934, 10.308, 12.78], [3.29, 8.275, 12.331], [3.962, 6.274, 5.823], [1.108, 8.76, 7.933], [2.542, 8.078, 9.928], [6.443, 4.4, 7.316], [5.823, 9.786, 6.366], [7.312, 9.922, 5.778], [7.859, 1.425, 14.872], [1.628, 7.661, 5.597], [5.22, 9.231, 19.811], [5.656, 5.074, 12.371], [0.986, 2.712, 8.424], [5.941, 8.342, 8.924], [6.418, 5.698, 6.324], [5.719, 9.681, 7.995], [5.072, 8.584, 10.292], [0.279, 8.411, 12.203], [4.353, 1.982, 8.002], [0.433, 1.247, 5.941], [5.031, 0.62, 5.893], [8.786, 10.09, 6.33], [10.128, 9.86, 11.801], [7.206, 0.375, 9.983], [4.834, 9.061, 15.685], [1.553, 7.498, 8.834], [9.752, 8.802, 6.067], [9.444, 0.815, 5.478], [1.853, 4.984, 5.501], [2.812, 3.978, 11.369], [0.166, 5.102, 10.166], [4.871, 0.157, 15.956], [0.81, 0.469, 11.79], [2.605, 2.424, 11.839], [6.778, 1.734, 10.732], [5.376, 2.408, 10.274], [0.121, 3.906, 9.071], [8.699, 10.322, 7.946], [7.515, 8.335, 9.286], [6.498, 5.048, 10.924], [7.901, 2.859, 10.426], [0.439, 6.578, 9.554], [1.558, 1.694, 9.558], [2.088, 3.343, 7.435], [7.096, 7.418, 16.078], [8.257, 9.808, 9.389], [4.506, 3.142, 9.117], [6.64, 1.31, 12.278], [3.213, 10.491, 10.824], [5.295, 6.881, 6.466], [8.828, 7.608, 19.781], [7.781, 0.651, 23.877], [7.453, 9.401, 22.064], [9.814, 5.828, 19.64], [7.355, 0.321, 18.394], [0.944, 7.953, 20.205], [10.222, 0.656, 23.826], [4.924, 9.407, 21.867], [6.294, 8.993, 18.5], [6.184, 2.762, 14.95], [1.09, 4.151, 22.352], [2.53, 4.15, 23.879], [4.971, 7.656, 23.826], [8.926, 5.901, 23.452], [7.017, 2.348, 18.818], [7.781, 4.151, 23.881], [2.203, 2.401, 22.065], [9.822, 2.243, 19.659], [2.427, 0.664, 18.591], [8.708, 5.945, 17.826], [2.223, 4.488, 18.776], [5.277, 4.026, 18.183], [2.531, 0.65, 23.878], [2.598, 4.782, 16.725], [3.653, 9.253, 19.176], [3.654, 1.344, 19.81], [7.453, 2.402, 22.065], [3.675, 5.9, 23.453], [3.676, 9.4, 23.452], [6.34, 4.152, 22.354], [8.796, 4.051, 19.434], [5.016, 5.756, 19.789], [2.149, 7.833, 18.585], [2.203, 9.401, 22.064], [8.763, 0.53, 20.017], [7.412, 3.719, 16.362], [4.451, 3.028, 15.74], [9.408, 1.731, 17.728], [0.276, 3.695, 16.06], [3.66, 4.119, 20.097], [6.03, 0.701, 16.961], [6.329, 4.255, 20.352], [5.146, 2.6, 19.735], [1.089, 0.651, 22.353], [8.927, 2.402, 23.454], [10.222, 4.156, 23.823], [10.176, 2.408, 21.868], [5.556, 7.701, 20.362], [7.781, 7.651, 23.878], [1.09, 7.651, 22.35], [8.926, 9.401, 23.453], [2.53, 7.65, 23.876], [10.174, 9.41, 21.867], [10.174, 5.91, 21.867], [9.954, 9.376, 19.664], [2.097, 3.633, 14.191], [0.848, 0.753, 20.035], [2.547, 2.8, 15.966], [2.203, 5.9, 22.064], [9.708, 1.884, 15.688], [6.34, 7.651, 22.353], [3.416, 6.336, 18.774], [6.34, 0.65, 22.352], [8.712, 9.282, 17.973], [7.453, 5.9, 22.066], [10.222, 7.656, 23.823], [0.908, 6.075, 18.497], [3.676, 2.4, 23.454], [4.925, 2.407, 21.87], [4.971, 4.155, 23.825], [4.971, 0.653, 23.825], [4.924, 5.91, 21.869], [1.325, 4.766, 11.329], [6.147, 3.884, 13.357], [1.177, 1.219, 15.692], [4.2, 6.609, 15.108], [6.46, 6.165, 18.442], [0.963, 9.87, 15.953], [1.354, 6.303, 14.211], [3.415, 0.592, 16.667], [1.022, 9.607, 18.034], [4.023, 4.818, 12.072], [6.633, 9.036, 13.71], [0.455, 4.267, 14.349], [7.715, 7.551, 17.914], [7.22, 4.274, 18.127], [1.671, 9.2, 14.393], [0.728, 4.031, 20.124], [5.354, 0.856, 14.549], [9.865, 2.995, 13.864], [5.831, 7.679, 14.74], [1.697, 7.937, 13.191], [2.58, 6.289, 15.674], [2.019, 7.772, 16.575], [7.32, 0.218, 13.538], [2.002, 2.579, 18.018], [5.969, 0.279, 20.077]]}, "structure_after_r2SCAN": {"cell_angstrom": [10.5, 10.5, 29.0], "elements": "O Si O Si O O O Si Si Si Si O O O O O O O Si O O O O O O O O Si Si O O O Si Si Si Si O O O O O Si O Si Si O O Si O O O Si Si Si O O Si O O O O O O O O O O Si Si O O Si O O O Hf Hf O O O O Hf Hf O O Hf O O O Hf Hf O Hf O O O O O O Hf Hf Hf O Hf Hf O O O O O O O O O Hf Hf Hf O O O O Hf Hf O O O Hf O O Hf O Hf Hf O Hf O O O O Hf O O O O O O O O O Ti O O O O O Ti Ti Ta O O O O Ta Ti Ti O Ti O O", "tags": "0001110010001000011100110010001011000011000011100001111111001111101111101221112211222212211111211122221112111111111222212222221111212121221222221111111111111111111111111", "positions_angstrom": [[5.39, 8.342, 5.753], [2.246, 3.444, 5.837], [2.34, 6.485, 7.821], [3.591, 8.897, 10.831], [9.121, 5.167, 10.647], [9.854, 10.188, 15.542], [1.194, 2.421, 5.119], [0.856, 8.887, 6.335], [7.776, 4.457, 10.041], [4.861, 2.137, 6.451], [2.404, 6.354, 6.192], [0.125, 1.775, 7.444], [9.561, 9.699, 10.285], [1.341, 10.381, 5.898], [5.27, 7.155, 8.068], [6.27, 3.005, 6.463], [5.158, 4.375, 8.311], [3.219, 3.833, 9.793], [2.083, 1.13, 10.976], [5.933, 6.484, 13.142], [3.773, 2.955, 5.544], [7.704, 4.504, 8.347], [8.985, 10.316, 12.786], [3.335, 8.274, 12.314], [3.962, 6.274, 5.823], [1.108, 8.76, 7.933], [2.542, 8.079, 9.927], [6.443, 4.4, 7.316], [5.823, 9.786, 6.366], [7.312, 9.922, 5.778], [7.872, 1.435, 14.846], [1.628, 7.661, 5.597], [5.257, 9.378, 19.665], [5.661, 5.104, 12.322], [0.986, 2.712, 8.424], [5.941, 8.342, 8.924], [6.418, 5.698, 6.324], [5.719, 9.681, 7.995], [5.082, 8.577, 10.289], [0.286, 8.403, 12.128], [4.353, 1.982, 8.002], [0.433, 1.247, 5.941], [5.031, 0.62, 5.893], [8.786, 10.09, 6.33], [10.15, 9.869, 11.771], [7.196, 0.389, 9.974], [4.871, 9.141, 15.644], [1.553, 7.498, 8.834], [9.752, 8.802, 6.067], [9.444, 0.815, 5.478], [1.853, 4.984, 5.501], [2.822, 3.974, 11.364], [0.171, 5.1, 10.163], [4.887, 0.242, 15.872], [0.84, 0.466, 11.771], [2.648, 2.41, 11.813], [6.795, 1.761, 10.709], [5.385, 2.426, 10.27], [0.121, 3.906, 9.071], [8.699, 10.322, 7.946], [7.515, 8.344, 9.287], [6.501, 5.085, 10.88], [7.918, 2.88, 10.407], [0.444, 6.575, 9.555], [1.57, 1.693, 9.546], [2.088, 3.343, 7.435], [7.138, 7.526, 15.953], [8.248, 9.819, 9.384], [4.505, 3.143, 9.114], [6.702, 1.372, 12.268], [3.236, 10.489, 10.793], [5.295, 6.881, 6.466], [8.857, 7.739, 19.63], [7.805, 0.799, 23.732], [7.476, 9.549, 21.918], [9.853, 5.957, 19.499], [7.393, 0.48, 18.256], [0.964, 8.072, 20.073], [10.245, 0.804, 23.681], [4.948, 9.555, 21.722], [6.331, 9.144, 18.353], [6.203, 2.802, 14.87], [1.114, 4.299, 22.207], [2.554, 4.298, 23.734], [4.995, 7.803, 23.68], [8.95, 6.049, 23.307], [7.043, 2.497, 18.698], [7.804, 4.299, 23.736], [2.227, 2.549, 21.92], [9.85, 2.374, 19.527], [2.45, 0.788, 18.473], [8.738, 6.063, 17.7], [2.25, 4.609, 18.631], [5.311, 4.201, 18.045], [2.555, 0.798, 23.733], [2.593, 4.845, 16.58], [3.684, 9.384, 19.046], [3.706, 1.48, 19.642], [7.477, 2.55, 21.92], [3.699, 6.048, 23.308], [3.7, 9.547, 23.307], [6.364, 4.3, 22.209], [8.836, 4.175, 19.299], [5.042, 5.906, 19.63], [2.18, 7.965, 18.468], [2.227, 9.549, 21.919], [8.79, 0.671, 19.893], [7.414, 3.84, 16.243], [4.473, 3.139, 15.631], [9.406, 1.821, 17.598], [0.278, 3.748, 15.921], [3.692, 4.26, 19.939], [6.021, 0.866, 16.866], [6.364, 4.417, 20.204], [5.178, 2.753, 19.587], [1.113, 0.799, 22.208], [8.95, 2.549, 23.309], [10.245, 4.304, 23.678], [10.199, 2.556, 21.723], [5.589, 7.851, 20.218], [7.805, 7.799, 23.733], [1.114, 7.799, 22.205], [8.95, 9.549, 23.308], [2.554, 7.797, 23.732], [10.198, 9.558, 21.722], [10.198, 6.058, 21.722], [9.98, 9.516, 19.532], [2.097, 3.646, 14.051], [0.88, 0.886, 19.915], [2.576, 2.862, 15.829], [2.227, 6.047, 21.919], [9.747, 1.906, 15.56], [6.364, 7.799, 22.208], [3.446, 6.462, 18.589], [6.364, 0.798, 22.207], [8.741, 9.422, 17.845], [7.477, 6.048, 21.921], [10.246, 7.804, 23.678], [0.939, 6.205, 18.357], [3.7, 2.548, 23.309], [4.949, 2.555, 21.725], [4.994, 4.303, 23.68], [4.995, 0.8, 23.68], [4.948, 6.058, 21.724], [1.325, 4.753, 11.327], [6.194, 3.916, 13.279], [1.208, 1.263, 15.591], [4.173, 6.721, 15.032], [6.501, 6.321, 18.31], [1.003, 9.907, 15.847], [1.359, 6.339, 14.13], [3.434, 0.693, 16.559], [1.036, 9.726, 17.929], [4.032, 4.83, 12.05], [6.598, 9.084, 13.569], [0.455, 4.288, 14.212], [7.754, 7.704, 17.793], [7.261, 4.432, 17.992], [1.708, 9.251, 14.275], [0.76, 4.174, 19.984], [5.35, 0.917, 14.458], [9.871, 2.991, 13.741], [5.832, 7.76, 14.653], [1.71, 7.95, 13.115], [2.562, 6.385, 15.6], [1.987, 7.897, 16.465], [7.355, 0.244, 13.493], [2.012, 2.691, 17.887], [6.007, 0.415, 19.942]]}, "run_times": ["melt and quench of 2 cells with the learned potential PET-MAD, 64 runs (169 atoms): 2,321 to 8,262 s each on 4 vCPUs (AMD EPYC, Intel Xeon).", "r²SCAN relaxation, 128 runs (169 atoms): 108 to 1,834 s each on 16 vCPUs (AMD EPYC, Intel Xeon).", "HSE06 single point, 4 runs (169 atoms): 456 to 996 s each on 16 vCPUs (AMD EPYC, Intel Xeon)."]}